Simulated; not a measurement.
{"formula": "Sc5Mg2Co2Pd", "space_group": "P4/mbm", "property": "Bader charges", "method": {"name": "r²SCAN, with Bader's analysis of the density", "program": "our DFT code", "known_error": "In our tests on over 100 crystals, our DFT code's and VASP's mean charges of an element differed by 0.01 e in the median, and by about 0.3 e at most, in perchlorates, where our DFT code's match a calculation with all the electrons."}, "notes": ["A Bader charge is not an oxidation state: in a salt it's usually smaller, and in an alloy it also counts how the atoms share the space.", "Our own script averages the atoms' charges, and gives any maximum of the density on a bond between two like atoms of a non-metal or metalloid to those atoms.", "Electrons between the atoms, as in an electride, count as an atom's unless the density has a maximum there.", "The remaining notes are on the crystal's structure and ground state.", "r²SCAN puts the magnetic metals Cr, Fe and Co too low in energy beside many of their compounds, so one that has been made can seem unstable, most of all where that element is among its competing phases.", "r²SCAN can give a metal moments that are too large, or that the real one lacks, and can choose the wrong order."], "structure": {"cell": {"a": 10.954, "c": 3.256}, "sites": [["Sc", "2c", 0, 0.5, 0.5], ["Sc", "8j", 0.0698, 0.2034, 0.5], ["Mg", "4g", 0.1761, 0.6761, 0], ["Co", "4g", 0.3682, 0.8682, 0], ["Pd", "2a", 0, 0, 0]], "relaxed_in": "r²SCAN", "starting_structure": "a calculated one from the Alexandria database"}, "values": {"mean_charges_e": {"Sc": 1.31, "Mg": 0.64, "Co": -2.86, "Pd": -2.12}, "mean_basin_volumes_Å3": {"Sc": 13.4, "Mg": 15.6, "Co": 32.7, "Pd": 31.8}}, "ground_state": {"method": "r²SCAN", "program": "our DFT code", "energy_above_hull_meV_per_atom": 92, "magnetic_order": "antiferromagnetic"}, "run_times": {"this_property": ["Our DFT code, r²SCAN single point with Bader charges (20 atoms, 256 k-points, spin-polarised): 74 s on 16 vCPUs (AMD EPYC)."]}}